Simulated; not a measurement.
{"property": "adsorption energy", "adsorbate": "H2S", "adsorbate_name": "hydrogen sulfide", "adsorbate_formula": "H2S", "surface": "a free monolayer of WSe₂", "series": ["Adsorption of the hydrides of Si, P, S and Cl on a free monolayer of WSe₂, changing the element", "Adsorption of H2S on layered materials, changing the material"], "definition": "The energy of the slab with one adsorbate, less those of the relaxed clean slab and the free adsorbate, so that a negative one means binding. It has no zero-point, thermal or spin–orbit term.", "method": "Plane-wave PAW DFT, with a dipole correction and Gaussian smearing of 0.01 eV, extrapolated to none. r²SCAN+rVV10 relaxed the slabs at a cutoff of 570 eV with a shifted 2×2 mesh. rev-vdW-DF2, RPBE-D3, HSE06-D3 and ωB97M-V are self-consistent single points on those structures, at 510 eV (570 for ωB97M-V). D3 is the dftd3 library's, with zero damping for RPBE and Becke–Johnson damping for HSE06. The free adsorbate is in a box, at Γ. The DFT code's cutoffs are the middle of a smooth edge, and its single points have its search for lower electronic states. The slab's runs have no spin, and that with the adsorbate was tested for a magnetic state.", "slab": "The sheet has the bulk crystal's lattice, and one atom is held so that it can't drift. Its cell has 32 Se and 16 W, and one adsorbate on one side, which is 0.66 per nm².", "search": "The learned potential PET-MAD with D3 proposed poses from 80 starts and 24 further moves. DFT took a few steps in 10 trials, and went on to relax 4. The search was for the whole molecule, and didn't look for its reactions, whose products may lie much lower. Starts were put in contact, so a barrier may lie between the gas and a structure here.", "known_errors": "Against 9 measured energies of hydrocarbons, N₂ and CO on graphite or graphene, r²SCAN+rVV10 passed our check. It missed them by 0.01 eV on average (3% of their mean), and changes between like cases by 0.02 eV (7%). The other methods' errors in the energies were 6% in rev-vdW-DF2 and 6% in RPBE-D3. None of those adsorbates had S, so this case counts as unchecked. In 76 adsorptions of molecules on silicon and, less often, its oxide and nitride, mostly weak ones, the mean differences from our values corrected to CCSD(T) were 8% (0.05 eV) for r²SCAN+rVV10, 10% for rev-vdW-DF2, 12% for ωB97M-V, 15% for RPBE-D3 and 17% for HSE06-D3. In 70 random cases, two searches that were at least as thorough as this one differed by over 0.05 eV in five (by up to 1.2 eV, or about 50%), and in a sixth only one of them found a minimum with the molecule whole. So a lower structure is missed in a few per cent or more. In 25 cases, 1.3 to 2 times the area moved the energy by 0.02 eV on average (1%), and 0.19 at most. In 27 cases on nine crystalline faces, a slab half as thick again moved it by 0.01 eV on average (1%) and 0.08 at most, but on rutile TiO₂(110) the thickness moved it by up to 0.3 eV (12%).", "adsorption_energy_eV": {"r²SCAN+rVV10": -0.16, "rev-vdW-DF2": -0.16, "RPBE-D3": -0.2, "HSE06-D3": -0.27, "ωB97M-V": -0.19}, "agreement": "The 5 functionals agree on the sign. They span 0.11 eV, or 69% of r²SCAN+rVV10's value.", "in_r²SCAN+rVV10": {"geometry": {"about": "A bond here is a distance within 0.4 Å of the sum of two covalent radii, or 0.3 Å with H.", "binding": "No atom of it is within bonding distance of the surface, and it has no ordinary hydrogen bond.", "pair_that_comes_nearest_to_a_bond_ang": {"adsorbate S to surface Se": 3.58}, "height_of_its_lowest_S_over_the_outermost_Se_ang": 3.39, "its_most_changed_bonds_free_and_adsorbed_ang": {"S–H": [[1.341, 1.343], [1.341, 1.343]]}, "largest_move_in_the_slab_but_for_H_ang": {"Se": 0.01}, "shortest_distance_to_its_periodic_images_ang": 12.15}, "parts_of_the_energy_eV": {"straining_the_slab": 0.0, "straining_the_adsorbate": 0.0, "joining_the_two_in_those_shapes": -0.16}, "rVV10's_term_within_the_whole_eV": -0.11, "bader_charges_e": {"net_on_the_adsorbate's_atoms": -0.01}, "dipole_of_the_free_adsorbate_debye": 1.01, "shift_of_the_vacuum_level_on_adsorption_eV": -0.04, "vibrations": {"about": "Harmonic and unscaled. The slab is fixed. Modes against the surface are rough, and those under 100 cm⁻¹ aren't listed.", "free_per_cm": [2717, 2702, 1202], "adsorbed_per_cm": [2695, 2677, 1196, 150, 126], "change_of_zero_point_energy_on_adsorption_eV": 0.02}, "structure": {"about": "In Å, from the slab's nearest atom, with z along the outward normal.", "cell_ang": [[13.2, 0.0, 0.0], [-6.6, 11.431, 0.0], [0.0, 0.0, 20.0]], "adsorbate": ["S -1.91 1.76 3.39", "H -1.40 0.82 2.59", "H -1.93 0.93 4.44"], "nearest_atoms_of_the_slab": ["Se 0.00 0.00 0.00", "Se -1.65 2.86 0.00", "Se -3.30 0.00 0.00", "W -1.65 0.95 -1.66", "Se 1.65 2.86 0.00", "Se -1.65 -2.86 0.00", "Se -4.95 2.86 0.00", "W 1.65 0.96 -1.66", "W 0.00 -1.91 -1.66", "W 0.00 3.81 -1.67"]}}, "orbital_levels_from_the_vacuum_eV": {"about": "A thin slab's edges differ from a thick crystal's, and may be those of either face. An empty level within 1.2 eV of the vacuum is left out.", "r²SCAN+rVV10": {"clean_slab_over_the_whole_zone": {"highest_filled": -5.35, "lowest_empty": -3.65}, "free_adsorbate": {"highest_filled": -6.54}, "clean_slab_on_the_mesh": {"highest_filled": -5.4, "lowest_empty": -3.58}, "with_the_adsorbate_on_the_mesh": {"highest_filled": -5.36, "lowest_empty": -3.54, "shares_of_those_on_the_adsorbate": [0.0, 0.0]}}, "HSE06": {"clean_slab_over_the_whole_zone": {"highest_filled": -5.48, "lowest_empty": -3.44}, "free_adsorbate": {"highest_filled": -7.17}, "clean_slab_on_the_mesh": {"highest_filled": -5.54, "lowest_empty": -3.36}, "with_the_adsorbate_on_the_mesh": {"highest_filled": -5.51, "lowest_empty": -3.33, "shares_of_those_on_the_adsorbate": [0.0, 0.0]}}}, "runs_below": "They are those on the slab with its adsorbate, and any that ran out of memory. The references' had like inputs, and are left out with their warnings. The first steps were stopped after six on purpose, which the DFT code can call a failure.", "run_times": ["search for poses with the learned potential PET-MAD-S 1.6.0 and D3 (51 atoms): 329 s on 16 vCPUs (AMD EPYC).", "r²SCAN+rVV10 first steps from several poses in the DFT code, 3 runs (51 atoms): 335 to 487 s each on 8 vCPUs (AMD EPYC).", "r²SCAN+rVV10 relaxation, 4 runs (51 atoms): 46 to 74 s each on 8 vCPUs (AMD EPYC).", "r²SCAN+rVV10 forces at displaced structures, for vibrations, in the DFT code (51 atoms): 958 s on 8 vCPUs (AMD EPYC).", "r²SCAN+rVV10 single point, 2 runs (51 atoms): 725 to 1,044 s each on 8 vCPUs (AMD EPYC).", "rev-vdW-DF2 and RPBE single points (51 atoms): 65 s on 8 vCPUs (AMD EPYC).", "HSE06 single point (51 atoms): 20 s on one H200.", "ωB97M-V single point (51 atoms): 52 s on one H200."]}